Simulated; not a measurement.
{"formula": "Li2C2O2N8·4H2O", "space_group": "P-1", "property": "effective masses", "method": {"name": "r²SCAN+rVV10 without spin–orbit coupling or phonons, as the bare bands' conductivity masses, averaged over each edge's carriers at 300 K", "program": "The DFT code and BoltzTraP2 26.3.1"}, "notes": ["A carrier's mass is the harmonic mean over directions.", "The distance to the next band is the least at one k-point, among the states within 0.1 eV of the edge.", "Coordinates of k are in the reciprocal axes of the conventional cell.", "The remaining notes are on the crystal's structure and ground state.", "The gap in r²SCAN+rVV10 is typically 20 to 30% too narrow, by our tests."], "caution": "Some of these results are doubtful; see the notes after them.", "values": {"electron_mass_mₑ": 5.2, "electron_masses_by_direction_mₑ": {"at 3° from a": 2.4, "at 25° from [110]": 8.2, "at 9° from the normal to the ab plane": 30}, "electron_mass_within_layers_mₑ": 4.4, "electron_density_of_states_mass_mₑ": 5.5, "effective_density_of_conduction_states_at_300_K_per_cm3": 3.3e+20, "conduction_bottom_at": "zone-boundary point k = (0.5, 0, −0.5)", "distance_to_the_next_conduction_band_eV": 0.44, "hole_mass_mₑ": 5.1, "hole_masses_by_direction_mₑ": {"at 13° from a": 3.1, "at 18° from [110]": 4.9, "at 13° from the normal to the ab plane": 17}, "hole_mass_within_layers_mₑ": 5.2, "hole_density_of_states_mass_mₑ": 6.3, "effective_density_of_valence_states_at_300_K_per_cm3": 4e+20, "valence_top_at": "Γ", "distance_to_the_next_valence_band_eV": 0.62}, "structure": {"cell": {"a": 5.161, "b": 6.332, "c": 8.255, "alpha": 106.91, "beta": 99.26, "gamma": 112.18}, "sites": [["Li", "2i", 0.1594, 0.3595, 0.4065], ["C", "2i", 0.0713, 0.924, 0.0037], ["O", "2i", 0.1892, 0.7273, 0.4972], ["O", "2i", 0.2227, 0.0335, 0.3181], ["O", "2i", 0.4361, 0.4491, 0.6596], ["N", "2i", 0.1057, 0.7719, 0.8684], ["N", "2i", 0.2036, 0.9164, 0.1554], ["N", "2i", 0.261, 0.6769, 0.9403], ["N", "2i", 0.3237, 0.762, 0.1136], ["H", "2i", 0.1728, 0.8263, 0.4278], ["H", "2i", 0.377, 0.527, 0.7583], ["H", "2i", 0.3956, 0.8159, 0.571], ["H", "2i", 0.4996, 0.6557, 0.297]], "relaxed_in": "r²SCAN+rVV10", "starting_structure": "a calculated one from the Materials Cloud three-dimensional crystals database, as copied in the data set Massive Atomic Diversity"}, "ground_state": {"method": "r²SCAN+rVV10", "program": "dft", "energy_above_hull_meV_per_atom": 313, "magnetic_order": "none"}, "notes_on_the_results": {"on_the_method": {"known_error": "We have no test on bands as narrow as its electrons' and holes', whose masses depend strongly on the functional, and whose real carriers often hop as small polarons."}}, "run_times": {"this_property": ["r²SCAN+rVV10 single point with band energies, 4 runs (26 atoms, 60 k-points): from 6 s (bands at 141 k-points) to 14 s (bands at 320 k-points) on 16 vCPUs (AMD EPYC), summing to 46 s.", "BoltzTraP2, band interpolation and Boltzmann transport (26 atoms, 4 bands, 408 irreducible k-points): 3 s on 4 vCPUs (Intel Xeon).", "Together these used 12 vCPU-minutes."]}}